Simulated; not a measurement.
{"formula": "BaPd6Al12", "space_group": "R-3m", "property": "optical response and colour of a metal", "method": {"name": "r²SCAN", "program": "dft", "known_error": "In our tests on 21 metals, its reflectance near 633 nm missed the measured one by 4 percentage points in the median, but by 19 to 28 in copper, TiN and AuAl₂, and in an earlier test by 38 in VN."}, "notes": ["The spectrum is that of independent particles, without local fields or spin–orbit coupling. The free electrons' damping isn't calculated, but taken as 0.1 eV. The transitions between bands are smeared by 0.1 eV, and their lifetimes, which would smooth peaks and dips, are left out.", "A reflectance is a flat surface's at normal incidence, and the colour is that of its mirror reflection in daylight. They and ε are means over polarisations. The film is free-standing and has that mean ε, and the sunlight is AM1.5G. The sphere is far smaller than the wavelength, and a value for a range is a mean over photon energy.", "The lowest plasmon is taken as the first energy at which ε₁ rises through zero with an ε₂ under 2, or under 5 if that zero is sharp. The strongest peak of energy loss can lie far higher. Over 8 eV ε₁ often grazes zero, so the plasmon can be many eV wide, and another zero could have counted. Its energy hasn't been tested against measurement."], "values": {"unscreened_plasma_energy_of_free_electrons_eV": 2.38, "least_unscreened_plasma_energy_over_polarisations_eV": 2.08, "polarisation_of_plasmon_and_onset": "along c", "lowest_plasmon_eV": 13.87, "interband_onset_eV": null, "reflectance_percent": {"450 nm": 60, "550 nm": 59, "633 nm": 58, "650 nm": 59}, "permittivity_at_633_nm": {"ε1": -0.69, "ε2": 25}, "interband_ε2": {"0.5 eV": 69, "0.75 eV": 59, "1 eV": 42, "1.25 eV": 34, "1.5 eV": 33, "2 eV": 25, "3 eV": 15, "5 eV": 6.0}, "plasmonic_quality_−ε1/ε2_at_633_nm": 0.03, "colour_CIELAB": {"L*": 81, "a*": 0, "b*": -1, "C*": 1}, "sunlight_absorbed_by_an_opaque_piece_percent": 39, "daylight_through_a_10_nm_film_percent": 17, "width_of_hyperbolic_range_eV": 0.0, "absorption_of_a_small_sphere_in_water_um2_per_um3": {"400 to 700 nm": 13, "700 to 1350 nm": 3.9}, "mean_interband_ε2_from_800_to_2500_nm": 46}, "structure": {"cell": {"a": 11.424, "c": 8.787}, "sites": [["Ba", "3a", 0, 0, 0], ["Pd", "18h", 0.1414, 0.8586, 0.5853], ["Al", "18g", 0.382, 0, 0.5], ["Al", "18h", 0.0881, 0.9119, 0.3266]], "relaxed_in": "r²SCAN", "starting_structure": "a calculated one from the Alexandria database"}, "ground_state": {"method": "r²SCAN", "program": "dft", "energy_above_hull_meV_per_atom": 59, "magnetic_order": "none"}, "notes_on_the_results": {"notes": ["The free electrons' plasma energy is 2.38 eV (2.1 across c and 2.9 along c). The plasmon is given for light polarised along c, where the crystal conducts best. That polarisation's ε₁ first rises through zero at 0.34 eV, but with an ε₂ of 87 that is too damped to count as a plasmon. The lowest zero that is sharp, or has little loss, is the plasmon at 13.87 eV.", "For light polarised along c, the ε₂ of the transitions between bands is already over 1 at 0.3 eV, the lowest energy that is looked at, so no onset is given. A clear window, in which it stays under 1 just above the plasmon, is looked for only where the plasmon lies under 5 eV.", "At 633 nm, by axis, ε is 1.2 + 28i across c and −4.4 + 20i along c.", "The absorption of a small sphere of it in water has no strong, clear peak between 0.5 and 5 eV, but rises to 89 μm² per μm³ by 5 eV. The sphere's plasmon needs ε₁ near −3.5 and a small ε₂.", "From 0.82 eV to 1.80 eV, ε₁ is negative for one polarisation and positive for another, and that is the widest of several such stretches. But to count as hyperbolic it has to be larger in size than ε₂ in both, and no such range is 0.05 eV wide. Within that stretch it comes nearest at 1.11 eV, where ε is 11 + 34i across c and −13 + 41i along c."]}, "run_times": {"this_property": ["r²SCAN single point with independent-particle optics (19 atoms, 6×6×6 k-mesh, 211 bands, k·p interpolation between the k-points): 48 s on 16 vCPUs (AMD EPYC)."]}}